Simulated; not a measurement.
{"formula": "Rb2Zn2AsP", "space_group": "P-6m2", "property": "relaxed structure and formation energy", "method": {"name": "r²SCAN+rVV10", "program": "dft"}, "notes": ["A learned potential took the relaxation's first steps, and DFT finished it. No distortion of lower symmetry was looked for, except any that an order of spins or orbitals brings, so the crystal may be unstable against one.", "The hull is built from a list of measured and predicted phases of these elements, in the same method. Most of those were relaxed by a learned potential and then loosely by DFT, which in a few left the potential's cell as it was.", "A label such as Zn1 counts that element's sites, in the structure's order.", "The formation energy is relative to bcc Rb, hcp Zn, grey As and black P (measured enthalpies usually start from red P or else from white P, which lies higher).", "Our list of phases has no other structure of this formula, so none was compared."], "caution": "Some of these results are doubtful; see the notes after them.", "values": {"formation_energy_eV_per_atom": -0.552, "energy_above_hull_meV_per_atom": 7, "cohesive_energy_eV_per_atom": 2.49, "band_gap_eV": 0.82, "gap_is_direct": true, "least_direct_gap_eV": 0.82, "density_g_per_cm3": 4.22, "volume_Å3_per_atom": 26.72, "magnetic_order": "none", "dimensions_of_bonding": 3, "is_polar": false, "nearest_neighbours_Å": {"Zn–As": 2.39, "Zn–P": 2.39, "Rb–Zn": 3.58}, "neighbours": {"Rb": "6 Zn (3 at 3.58 and 3 at 3.63 Å), 3 P at 3.58 Å, 3 As at 3.63 Å and 6 Rb at 4.14 Å", "Zn1": "3 P at 2.39 Å and 6 Rb at 3.58 Å [ZnP₃ trigonal plane]", "Zn2": "3 As at 2.39 Å and 6 Rb at 3.63 Å [ZnAs₃ trigonal plane]", "As": "3 Zn at 2.39 Å and 6 Rb at 3.63 Å [AsZn₃Rb₆ tricapped trigonal prism]", "P": "3 Zn at 2.39 Å and 6 Rb at 3.58 Å [PZn₃Rb₆ tricapped trigonal prism]"}, "lowest_mixture_of_other_formulas": [{"formula": "RbZnAs", "space_group": "P6_3/mmc", "share_of_atoms": 0.5, "formation_energy_eV_per_atom": -0.569, "structure_is_by_analogy": true}, {"formula": "RbZnP", "space_group": "P6_3/mmc", "share_of_atoms": 0.5, "formation_energy_eV_per_atom": -0.55, "structure_is_by_analogy": true}], "energy_above_that_mixture_meV_per_atom": 7}, "structure": {"cell": {"a": 4.144, "c": 10.777}, "sites": [["Rb", "2g", 0, 0, 0.2472], ["Zn", "1c", "1/3", "2/3", 0], ["Zn", "1f", "2/3", "1/3", 0.5], ["As", "1d", "1/3", "2/3", 0.5], ["P", "1e", "2/3", "1/3", 0]], "relaxed_in": "r²SCAN+rVV10", "before_relaxation": {"source": "a calculated one from the Open Quantum Materials Database", "space_group": "P-6m2", "cell": {"a": 4.205, "c": 11.002}, "sites": [["Rb", "2g", 0, 0, 0.2491], ["Zn", "1c", "1/3", "2/3", 0], ["Zn", "1f", "2/3", "1/3", 0.5], ["As", "1d", "1/3", "2/3", 0.5], ["P", "1e", "2/3", "1/3", 0]]}}, "notes_on_the_results": {"notes": ["Through its 3 P, Zn1 shares corners with 6 Zn (Zn–P–Zn 120°). Through its 3 As, Zn2 shares corners with 6 Zn (Zn–As–Zn 120°). That count leaves out Rb.", "No moments survive from a start with parallel spins.", "The band gap is direct, at Γ.", "At its size, the gap in r²SCAN+rVV10 is typically 20 to 40% too narrow, by our tests, and can be under half the real one."], "on_the_method": {"known_error": "On compounds with a large volume per atom in our tests, it missed measured formation enthalpies by 0.06 eV per atom and volumes by 1.7% on average. Its competing phases and elements may have used any of our builds. Put on one zero, their energies agreed within 0.13 meV per atom in nine of ten, but about one magnetic run in fifty ended in another state."}}, "run_times": {"relaxation_and_ground_state": ["The learned potential PET-MAD, first guess at the structure, which DFT may not use (6 atoms): 19 s on 4 vCPUs (AMD EPYC).", "r²SCAN+rVV10 single point, 3 runs (6 atoms): from 15 s (108 k-points, spin-polarised) to 25 s (400 k-points) on 4 vCPUs (Intel Xeon), summing to 56 s.", "r²SCAN+rVV10 relaxation (6 atoms, 147 k-points, 5 steps): 22 s on 4 vCPUs (Intel Xeon).", "r²SCAN+rVV10 single point with band energies, 2 runs (6 atoms, 192 k-points): 16 s (bands at 3 k-points) and 29 s (bands at 87 k-points) on 4 vCPUs (Intel Xeon).", "Together these used 9.5 vCPU-minutes."]}}